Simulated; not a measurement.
{"formula": "NbRuRhZn", "space_group": "F-43m", "property": "relaxed structure and formation energy", "method": {"name": "r²SCAN", "program": "dft", "known_error": "On alloys and other crystals with few anions or none in our tests, it missed measured formation enthalpies by 0.05 eV per atom and volumes by 1.5% on average. Its competing phases and elements may have used one too. Put on one zero, their energies agreed within 0.13 meV per atom in nine of ten, but about one magnetic run in fifty ended in another state."}, "notes": ["A learned potential took the relaxation's first steps, and DFT finished it. No distortion of lower symmetry was looked for, except any that an order of spins or orbitals brings, so the crystal may be unstable against one.", "The hull is built from a list of measured and predicted phases of these elements, in the same method. Most of those were relaxed by a learned potential and then loosely by DFT, which in a few left the potential's cell as it was.", "In our tests the cohesive energies of 22 transition metals missed by 0.4 eV per atom on average, and a compound carries its elements' errors in proportion.", "The states at the Fermi level are averaged over about 0.1 eV.", "The formation energy is relative to bcc Nb, hcp Ru, fcc Rh and hcp Zn.", "Our list of phases has no other structure of this formula, so none was compared."], "structure": {"cell": {"a": 6.147}, "sites": [["Nb", "4a", 0, 0, 0], ["Ru", "4c", 0.25, 0.25, 0.25], ["Rh", "4d", 0.75, 0.75, 0.75], ["Zn", "4b", 0.5, 0.5, 0.5]], "relaxed_in": "r²SCAN", "before_relaxation": {"source": "a calculated one from the Alexandria database", "space_group": "F-43m", "cell": {"a": 6.207}, "sites": [["Nb", "4a", 0, 0, 0], ["Ru", "4c", 0.25, 0.25, 0.25], ["Rh", "4d", 0.75, 0.75, 0.75], ["Zn", "4b", 0.5, 0.5, 0.5]]}}, "values": {"formation_energy_eV_per_atom": -0.507, "energy_above_hull_meV_per_atom": 0, "cohesive_energy_eV_per_atom": 5.42, "band_gap_eV": 0.0, "states_at_fermi_level_per_eV_per_atom": 0.1, "unenhanced_sommerfeld_coefficient_mJ_per_K2_per_mol_of_atoms": 0.23, "density_g_per_cm3": 10.36, "volume_Å3_per_atom": 14.52, "magnetic_order": "none", "dimensions_of_bonding": 3, "is_polar": false, "nearest_neighbours_Å": {"Nb–Rh": 2.66, "Nb–Ru": 2.66, "Ru–Zn": 2.66}, "neighbours": {"Nb": "4 Ru at 2.66 Å, 4 Rh at 2.66 Å and 6 Zn at 3.07 Å", "Ru": "4 Nb at 2.66 Å, 4 Zn at 2.66 Å and 6 Rh at 3.07 Å", "Rh": "4 Nb at 2.66 Å, 4 Zn at 2.66 Å and 6 Ru at 3.07 Å", "Zn": "4 Ru at 2.66 Å, 4 Rh at 2.66 Å and 6 Nb at 3.07 Å"}, "lowest_mixture_of_other_formulas": [{"formula": "NbRh4Zn3", "space_group": "P4/mmm", "share_of_atoms": 0.5, "formation_energy_eV_per_atom": -0.595, "structure_is_from": "Alexandria"}, {"formula": "Nb3Ru4Zn", "space_group": "I4/mmm", "share_of_atoms": 0.5, "formation_energy_eV_per_atom": -0.362, "structure_is_by_analogy": true}], "energy_above_that_mixture_meV_per_atom": -28}, "notes_on_the_results": {"notes": ["The relaxed crystal is itself among the listed phases, one from Alexandria.", "No lower state came from starting with parallel spins.", "It has no gap, as the valence and conduction bands overlap, by at least 0.42 eV."]}, "run_times": {"relaxation_and_ground_state": ["The learned potential PET-MAD, first guess at the structure, which DFT may not use (4 atoms): 17 s on 4 vCPUs (AMD EPYC).", "r²SCAN single point, 4 runs (4 atoms): from 5 s (8×8×8 k-mesh, light settings) to 10 s (8×8×8 k-mesh, spin-polarised, light settings) on 4 vCPUs (AMD EPYC), summing to 31 s.", "r²SCAN relaxation, 2 runs (4 atoms, 4 steps): 8 s (9×9×9 k-mesh) and 14 s (15×15×15 k-mesh) on 4 vCPUs (AMD EPYC).", "r²SCAN single point with band energies, 3 runs (4 atoms, 9×9×9 k-mesh): from 9 s (bands at 8 k-points) to 16 s (bands at 414 k-points) on 4 vCPUs (AMD EPYC), summing to 39 s.", "Together these used 7.3 vCPU-minutes."]}}